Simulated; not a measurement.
{"formula": "Mn3ClF5", "space_group": "Cmmm", "property": "lattice thermal conductivity", "of": {"temperature_K": 300}, "method": {"name": "harmonic phonons by finite displacements in r²SCAN+U", "program": "Our DFT code for the forces and phonopy 4.13 for the interpolation, with our own scripts for the force constants and sums", "known_error": "In our tests of r²SCAN, 11 of 136 crystals with a measured structure had an imaginary mode, and in 7 crystals whose lowest mode was at 20i to 73i cm⁻¹, VASP's lay within 9 cm⁻¹ of it."}, "notes": ["The remaining notes are on the crystal's structure and ground state.", "In our tests on five chlorides and bromides, the gap in r²SCAN with a U was up to 1.5 eV too narrow. We have tested no fluoride, whose gap may be several eV too narrow.", "r²SCAN+U can choose the wrong magnetic order, or give one to a crystal that really has none."], "caution": "Some of these results are doubtful; see the notes after them.", "structure": {"cell": {"a": 6.804, "b": 22.372, "c": 3.399}, "sites": [["Mn", "2a", 0, 0, 0], ["Mn", "2c", 0.5, 0, 0.5], ["Mn", "4i", 0, 0.3403, 0], ["Mn", "4j", 0, 0.1891, 0.5], ["Cl", "4i", 0, 0.1075, 0], ["F", "4h", 0.1969, 0, 0.5], ["F", "4i", 0, 0.2433, 0], ["F", "4i", 0, 0.4364, 0], ["F", "8q", 0.19, 0.3259, 0.5]], "relaxed_in": "r²SCAN+U (U = 1.7 eV on Mn)", "starting_structure": "a calculated one from the Alexandria database"}, "values": {"conductivity_W_per_m_K": null}, "ground_state": {"method": "r²SCAN+U", "program": "our DFT code", "energy_above_hull_meV_per_atom": 37, "magnetic_order": "ferrimagnetic"}, "notes_on_the_results": {"notes": ["No conductivity was calculated, since the Boltzmann equation needs every phonon to be real.", "There are imaginary modes at 2 of the 6 wavevectors that were calculated. The lowest calculated mode is 32i cm⁻¹ at Γ. It has 51% of its kinetic energy on F and 47% on Cl. Cl moves furthest. So the crystal would distort at 0 K, unless zero-point motion prevents it. Heat can make such a structure stable, which harmonic phonons can't show."]}, "run_times": {"this_property": ["Our DFT code, r²SCAN+U single point (18 atoms, 96 k-points, spin-polarised): 39 s on 4 vCPUs (Intel Xeon).", "Our DFT code, r²SCAN+U single point, 83 runs (spin-polarised): from 23 s (18 atoms, 96 k-points) to 1.7 min (36 atoms, 48 k-points) on 16 vCPUs (Intel Xeon), summing to 89 min.", "Our DFT code, PBEsol+U single point, 2 runs (18 atoms, spin-polarised): 15 s (40 k-points) and 32 s (144 k-points) on 4 vCPUs (Intel Xeon).", "Our DFT code, PBEsol+U relaxation (18 atoms, 40 k-points, spin-polarised, 5 steps): 10 s on 16 vCPUs (Intel Xeon).", "Our DFT code, PBEsol+U single point with band energies (18 atoms, 144 k-points, bands at 61 k-points, spin-polarised): 14 s on 16 vCPUs (Intel Xeon).", "Our DFT code, PBEsol+U single point with band energies (18 atoms, 144 k-points, bands at 8 k-points, spin-polarised): 42 s on 4 vCPUs (Intel Xeon).", "Our DFT code, PBEsol+U DFPT permittivity and Born charges with their ground state (18 atoms, 40 k-points, further k-points of its own for the field's response, spin-polarised): 59 s on 16 vCPUs (Intel Xeon).", "phonopy, phonon spectrum and thermal properties from given force constants (18 atoms): 6 s on 4 vCPUs (AMD EPYC).", "phonopy, phonon density of states from given force constants (18 atoms): 3 s on 4 vCPUs (AMD EPYC).", "Together these used 24 vCPU-hours."]}}